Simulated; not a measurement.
{"formula": "BaGeV2O8", "space_group": "C2/m", "property": "electric field gradients and quadrupole couplings", "method": {"name": "r²SCAN", "program": "dft", "known_error": "In our tests on 74 crystals, 83 quadrupole couplings of various elements lay typically 10% from the measured ones, and within 25% four times in five, though small ones can be far off."}, "notes": ["The gradients are for atoms at rest. Vzz is the tensor's principal value of largest size. A coupling is the size of eQVzz/h, for the isotope's tabulated quadrupole moment Q (Stone, IAEA, INDC(NDS)-0833, 2021). A site's number counts its element's sites in the structure's order.", "The remaining notes are on the crystal's structure and ground state.", "In our tests on thirteen oxides of pentavalent V, the gap in r²SCAN was from 13% narrower than the measured one to 30% wider, and more often wider."], "caution": "Some of these results are doubtful; see the notes after them.", "values": {"sites": {"Ba": {"Vzz_1e21_V_per_m2": -15.8, "asymmetry": 0.1, "isotope": "137Ba", "quadrupole_coupling_size_MHz": 90.1, "highest_NQR_line_MHz": 45.1}, "Ge": {"Vzz_1e21_V_per_m2": -0.59, "asymmetry": 0.07, "isotope": "73Ge", "quadrupole_coupling_size_MHz": 2.79, "highest_NQR_line_MHz": 0.464}, "V": {"Vzz_1e21_V_per_m2": 0.96, "asymmetry": 0.4, "Vzz_axis": "at 58° to its shortest bond (to O)", "isotope": "51V", "quadrupole_coupling_size_MHz": 1.21, "highest_NQR_line_MHz": 0.256}, "O1": {"Vzz_1e21_V_per_m2": 6.01, "asymmetry": 0.13, "isotope": "17O", "quadrupole_coupling_size_MHz": 3.72, "highest_NQR_line_MHz": 1.11}, "O2": {"Vzz_1e21_V_per_m2": 0.55, "asymmetry": 0.99, "isotope": "17O", "quadrupole_coupling_size_MHz": 0.34, "highest_NQR_line_MHz": 0.09}, "O3": {"Vzz_1e21_V_per_m2": 6.87, "asymmetry": 0.18, "isotope": "17O", "quadrupole_coupling_size_MHz": 4.25, "highest_NQR_line_MHz": 1.27}}}, "structure": {"cell": {"a": 8.5, "b": 5.482, "c": 7.571, "beta": 94.2}, "sites": [["Ba", "2a", 0, 0, 0], ["Ge", "2c", 0, 0, 0.5], ["V", "4i", 0.3715, 0, 0.7001], ["O", "4i", 0.2184, 0, 0.5456], ["O", "4i", 0.3163, 0, 0.9055], ["O", "8j", 0.0156, 0.2366, 0.3216]], "relaxed_in": "r²SCAN", "starting_structure": "a calculated one, made by putting other elements into a structure from the Materials Project or the Crystallography Open Database and relaxing it with the learned potential PET-OMat"}, "ground_state": {"method": "r²SCAN", "program": "dft", "energy_above_hull_meV_per_atom": 0, "magnetic_order": "none"}, "notes_on_the_results": {"notes": ["By Löwdin's projections, V's d orbitals hold 3.25 electrons, and dxy + dx²−y² − (dxz + dyz)/2 − dz² is 0.00, with z along the axis of Vzz. These counts move charge from anions to cations, so they compare only between sites with like neighbours, and to about 0.03 electron. A positive imbalance makes Vzz more positive, but uneven p orbitals, which aren't counted, often outweigh it.", "Where the asymmetry is near 1, Vzz's sign and axis say little."]}, "run_times": {"this_property": ["r²SCAN single point with electric field gradients (12 atoms, 240 k-points): 16 s on 4 vCPUs (AMD EPYC).", "r²SCAN single point (12 atoms, 240 k-points): 24 s on 4 vCPUs (AMD EPYC).", "Together these used 2.7 vCPU-minutes."]}}